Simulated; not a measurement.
{"material": "amorphous GeO₂", "defect": "holes trapped by the film itself, singly and as a closed-shell pair", "method": "These results are calculated by density functional theory, in the hybrid HSE06 unless a key names another functional. The film is modelled by 6 periodic cells, with no surface, which were chosen from 11 for a low energy and a wide gap. First the learned potential PET-MAD-S 1.6 quenched them from the melt at about 60 K/ps, with springs to keep hot anions from pairing. r²SCAN then aged each by keeping whichever of over 100 local disturbances lowered it, and r²SCAN+rVV10 relaxed it to zero stress. Plain r²SCAN then relaxed its atoms once more. Each site is one cell, with the deepest trap that was found in it at each charge. A pair can lie elsewhere than a single carrier, or switch several bonds, so U needn't be one trap's. Our plane-wave PAW DFT code relaxed each charge at fixed volume and spin, first in r²SCAN (500 eV) from distorted starts and from the neighbouring charges' structures, and then in HSE06 (450 eV) from the best of those, at the k-point (¼, ¼, ¼), with Γ too for the band edges. Spin–orbit coupling and zero-point motion are left out. Charged cells have Kumagai and Oba's correction, and vertical levels that of Gake et al., both in our own code, with the film's dielectric constants from perturbation theory in r²SCAN, at Γ in one to three of its cells.", "known_error": "In our tests, mostly on vacancies, H and main-group guests in oxides and nitrides, a site's thermodynamic level in HSE06 moved by 0.05 eV in VASP at the same structures (root mean square), by 0.2 in a cell four times as large, and by 0.2 with 60% more starts, which moved a mean of six sites by 0.1. Most hardly moved, and a few by 1 eV or more. Those starts moved HSE06's vertical levels by 0.4 eV, and formation energies in both HSE06 and r²SCAN by 0.2, apart from two sites in Si₃N₄. Where we compared them, HSE06's gaps of such cells lay from about 1.5 eV under measured ones (SiO₂ and AlN) to about 1 over (Nb₂O₅), so whether a level near an edge is in a real film's gap isn't settled.", "check_against_measurements": "In HSE06, eleven vertical levels in amorphous oxides were 0.9 eV from measured absorption, photoemission and detrapping energies (root mean square), which misses our bar of 0.6, though an absorption also has the attraction that these leave out. The error in a change was 1.2 eV, against 2.1 for predicting none. HSE06's thermodynamic levels in two silicate glasses failed against redox potentials in melts: under 80% of pairs were in order, and changes were worse than predicting none. A melt compensates each charge and these cells don't, and the errors follow the defect's charge, by about 1 eV for each unit.", "definitions": "A level is the Fermi level at which two relaxed charges are equal in energy, whatever barrier lies between them. A vertical level keeps the atoms of its first charge, and has no attraction between electron and hole. Each method's edges are its own highest filled and lowest empty levels of the same cell with nothing added. They can be tail states, and they and the film's own traps can lie on the miscoordinated atoms that a fast quench leaves. U is the level at which a charge gains an electron less that at which it loses one. A carrier counts as spread if under about half of it lies in a sphere of 15 atoms' volume. So small a cell can't hold a shallow, hydrogen-like state. A state with no unpaired electron is spin-restricted. Each method has its own state of each charge, which is the lowest that it found, except that one with a spread carrier has to be 0.7 eV lower to count. Charges that weren't tried can be lower, as the film itself can trap further carriers. A bond is any contact within 0.45 Å of the covalent radii's sum that no third atom bridges at over 80°. An atom's spin or share is that in its Voronoi cell.", "charges_tried": ["+2", "+1", "0"], "site": "4 of 6", "the_host_cells_atoms_by_number_of_bonds_in_r2scan": {"Ge": {"4": 35, "5": 1}, "O": {"2": 71, "3": 1}}, "structure_before_relaxing_made_from_the_r2scan_host": {"lattice_angstrom": [[11.869, 0.055, -0.05], [0.055, 12.059, -0.165], [-0.05, -0.165, 12.231]], "positions_angstrom": {"Ge1": [2.55, 2.88, 2.69], "Ge2": [0.16, 8.13, 9.55], "Ge3": [2.22, 9.86, 6.77], "Ge4": [2.23, 8.12, 4.3], "Ge5": [9.19, 2.96, 6.04], "Ge6": [11.21, 7.44, 3.66], "Ge7": [11.16, 3.97, 8.07], "Ge8": [5.9, 1.23, 11.0], "Ge9": [8.82, 8.25, 9.52], "Ge10": [4.68, 5.85, 8.45], "Ge11": [6.89, 10.37, 10.67], "Ge12": [6.5, 4.24, 6.69], "Ge13": [1.86, 4.73, -0.04], "Ge14": [11.54, 9.73, 1.49], "Ge15": [11.7, 7.22, 0.14], "Ge16": [7.9, 3.45, 0.23], "Ge17": [6.11, 8.48, 0.77], "Ge18": [5.13, 2.55, 4.39], "Ge19": [2.1, 11.96, 1.6], "Ge20": [2.7, 9.53, 9.87], "Ge21": [6.92, 7.27, 6.94], "Ge22": [1.34, 5.29, 4.46], "Ge23": [8.05, 2.07, 3.3], "Ge24": [4.08, 11.91, 5.46], "Ge25": [1.48, 6.04, 7.77], "Ge26": [4.33, 10.14, 2.8], "Ge27": [8.66, 8.74, 4.87], "Ge28": [9.0, 0.45, 7.82], "Ge29": [9.6, 11.22, 3.54], "Ge30": [2.97, 0.39, 11.22], "Ge31": [4.07, 6.73, 11.26], "Ge32": [6.05, 11.85, 8.08], "Ge33": [10.84, 10.35, 6.32], "Ge34": [8.56, 6.64, -0.04], "Ge35": [0.94, 2.29, 9.94], "Ge36": [9.85, 2.2, 10.27], "O37": [4.37, 1.22, 11.84], "O38": [3.28, 5.21, 11.53], "O39": [9.49, 7.68, 3.72], "O40": [2.87, 8.48, 5.87], "O41": [5.21, 7.05, 7.27], "O42": [9.08, 0.69, 3.06], "O43": [11.48, 9.03, -0.09], "O44": [8.48, 9.67, 10.5], "O45": [2.34, 1.27, 9.86], "O46": [1.59, 5.37, 6.18], "O47": [4.82, 11.51, 6.96], "O48": [8.25, 10.3, 4.19], "O49": [10.06, 11.11, 7.69], "O50": [2.01, 1.22, 2.9], "O51": [0.86, 10.82, 2.06], "O52": [10.17, 6.46, 0.57], "O53": [7.54, 5.65, 6.63], "O54": [7.71, 5.16, 0.26], "O55": [5.86, 9.32, 11.59], "O56": [7.14, 8.13, 5.43], "O57": [6.97, 11.96, 11.39], "O58": [2.97, 5.57, 8.55], "O59": [11.41, 1.43, 10.43], "O60": [11.81, 8.03, 2.08], "O61": [10.42, 8.44, 8.9], "O62": [5.25, 6.39, 10.01], "O63": [7.65, 2.96, 6.9], "O64": [6.16, 10.44, 9.09], "O65": [4.88, 11.04, 4.17], "O66": [0.99, 5.97, 0.82], "O67": [6.55, 1.58, 4.04], "O68": [5.6, 1.16, 9.27], "O69": [3.53, 10.83, 10.68], "O70": [0.2, 6.82, 10.7], "O71": [10.42, 4.11, 6.49], "O72": [7.63, 2.86, 1.83], "O73": [0.49, 8.37, 4.62], "O74": [2.22, 3.44, 1.09], "O75": [8.57, 6.8, 10.47], "O76": [0.52, 10.03, 7.06], "O77": [4.27, 3.02, 2.95], "O78": [3.05, 8.03, 10.7], "O79": [5.58, 4.02, 5.22], "O80": [4.06, 1.57, 5.38], "O81": [1.22, 7.71, 8.17], "O82": [4.9, 7.24, 0.55], "O83": [5.77, 9.34, 2.24], "O84": [9.91, 8.88, 6.08], "O85": [9.36, 2.65, 11.87], "O86": [0.59, 2.75, 8.27], "O87": [3.69, 11.22, 1.59], "O88": [1.74, 0.5, 0.17], "O89": [1.66, 3.67, 3.96], "O90": [2.48, 11.26, 5.71], "O91": [5.43, 4.32, 8.06], "O92": [10.85, 11.23, 4.78], "O93": [9.81, 1.43, 6.62], "O94": [7.74, 8.15, 8.17], "O95": [8.78, 1.07, 9.45], "O96": [2.99, 9.04, 3.05], "O97": [2.46, 6.46, 3.79], "O98": [8.94, 3.17, 4.34], "O99": [7.73, 7.87, 0.89], "O100": [10.05, 10.32, 2.1], "O101": [0.96, 9.63, 10.01], "O102": [9.92, 3.64, 9.26], "O103": [11.85, 5.51, 8.38], "O104": [7.47, 12.08, 7.09], "O105": [0.98, 3.76, 10.89], "O106": [3.17, 9.77, 8.22], "O107": [11.57, 5.76, 3.92], "O108": [6.6, 2.77, 11.36]}}, "gap_in_hse06_ev": 5.14, "gap_in_r2scan_ev": 3.87, "levels": [{"charges": "+2/+1", "above_valence_edge_in_hse06_ev": 1.21, "below_conduction_edge_in_hse06_ev": 3.93, "above_valence_edge_in_r2scan_ev": 0.11}, {"charges": "+1/0", "above_valence_edge_in_hse06_ev": 0.41, "below_conduction_edge_in_hse06_ev": 4.72, "above_valence_edge_in_r2scan_ev": -0.25}, {"charges": "+2/0", "above_valence_edge_in_hse06_ev": 0.81, "below_conduction_edge_in_hse06_ev": 4.33, "above_valence_edge_in_r2scan_ev": -0.07}], "vertical_levels": [{"from_charge": "+1", "to_charge": "0", "above_valence_edge_in_hse06_ev": 2.18, "below_conduction_edge_in_hse06_ev": 2.95}], "u_by_charge_in_hse06_ev": {"+1": -0.79}, "states_in_hse06": [{"charge": "+2", "unpaired_electrons": 0, "carriers": "bound", "lowest_of_the_charges_tried_at_fermi_levels": "below 0.81 eV", "correction_included_in_hse06_ev": 1.03, "new_bonds_between_anions": ["O43–O101 at 1.42 Å"], "trapped_pairs": [{"what": "two holes, in a new bond", "mainly_on": [{"atom": "O43", "bonds": "O at 1.42, Ge at 1.78 Å"}, {"atom": "O101", "bonds": "O at 1.42, Ge at 1.82 Å"}]}], "other_minima": [{"uncorrected_energy_over_this_in_hse06_ev": 0.74, "unpaired_electrons": 0}], "unpaired_electrons_tried_in_either_method": [0], "starts": {"HSE06": 2, "r²SCAN": 17}, "largest_force_ev_per_angstrom": 0.033, "relaxed_positions_of_atoms_that_moved_over_0.15_angstrom": {"Ge1": [2.66, 2.88, 2.88], "Ge2": [-0.35, 7.03, 9.26], "Ge3": [2.0, 9.88, 6.91], "Ge6": [11.22, 7.55, 3.2], "Ge7": [10.94, 4.13, 8.15], "Ge10": [4.83, 6.15, 8.3], "Ge12": [6.67, 4.31, 6.83], "Ge13": [2.0, 4.6, 0.13], "Ge14": [11.85, 9.98, 1.13], "Ge15": [11.68, 6.74, 0.22], "Ge18": [5.22, 2.43, 4.66], "Ge19": [2.36, 11.98, 1.73], "Ge20": [2.42, 9.64, 10.2], "Ge21": [7.16, 7.35, 6.76], "Ge22": [1.16, 5.3, 4.36], "Ge24": [4.17, 11.69, 5.61], "Ge25": [1.91, 6.65, 7.08], "Ge26": [4.59, 10.1, 2.96], "Ge27": [8.74, 8.75, 4.5], "Ge28": [8.77, 0.33, 7.7], "Ge29": [9.74, 11.29, 3.26], "Ge31": [3.85, 6.84, 11.28], "Ge32": [5.91, 11.75, 8.21], "Ge33": [10.7, 10.36, 6.1], "Ge34": [8.49, 6.51, -0.13], "Ge35": [0.86, 2.45, 10.04], "Ge36": [9.76, 2.02, 10.18], "O38": [3.08, 5.28, 11.35], "O39": [9.52, 7.78, 3.24], "O40": [2.34, 8.19, 6.09], "O41": [5.46, 7.32, 7.16], "O42": [9.13, 0.75, 2.87], "O43": [12.05, 9.55, -0.59], "O44": [8.42, 9.58, 10.62], "O45": [2.29, 1.48, 9.96], "O46": [0.94, 5.64, 6.07], "O47": [4.57, 11.27, 7.23], "O48": [8.4, 10.31, 3.8], "O49": [9.64, 10.87, 7.37], "O50": [2.12, 1.22, 3.02], "O51": [1.27, 10.64, 2.05], "O52": [10.08, 6.24, 0.57], "O53": [7.66, 5.71, 6.46], "O54": [7.67, 5.03, 0.08], "O56": [7.29, 8.16, 5.22], "O58": [3.25, 5.77, 7.68], "O59": [11.39, 1.41, 10.17], "O60": [11.72, 8.14, 1.47], "O61": [10.5, 8.47, 9.23], "O62": [4.89, 6.83, 9.89], "O63": [7.81, 3.03, 7.01], "O65": [5.13, 10.87, 4.41], "O66": [1.05, 5.77, 1.04], "O68": [5.42, 1.03, 9.4], "O69": [3.46, 10.97, 10.58], "O70": [0.19, 6.59, 10.85], "O71": [10.58, 3.87, 6.47], "O73": [0.53, 8.51, 4.05], "O74": [2.69, 3.5, 1.26], "O76": [0.31, 10.09, 7.01], "O77": [4.32, 3.03, 3.31], "O78": [2.72, 8.18, 11.07], "O79": [5.55, 3.88, 5.57], "O80": [4.18, 1.35, 5.56], "O81": [1.1, 7.43, 8.39], "O83": [5.9, 9.2, 2.3], "O84": [10.06, 8.79, 5.65], "O85": [9.33, 2.43, 11.81], "O86": [0.66, 3.44, 8.6], "O87": [3.95, 11.27, 1.83], "O88": [1.85, 0.53, 0.33], "O90": [2.57, 10.92, 5.65], "O91": [5.76, 4.68, 8.27], "O92": [10.89, 11.28, 4.59], "O93": [9.67, 1.24, 6.51], "O94": [8.0, 8.19, 8.01], "O95": [8.75, 0.84, 9.38], "O96": [3.32, 8.96, 3.33], "O97": [2.48, 6.39, 3.94], "O99": [7.67, 7.73, 0.8], "O100": [10.37, 10.54, 1.77], "O101": [0.78, 10.2, 10.77], "O102": [9.73, 3.48, 9.22], "O103": [10.76, 5.84, 8.32], "O104": [7.17, 12.17, 7.08], "O105": [0.83, 3.56, 11.38], "O106": [2.67, 9.58, 8.46], "O107": [11.57, 5.88, 3.49]}}, {"charge": "+1", "unpaired_electrons": 1, "carriers": "bound", "correction_included_in_hse06_ev": 0.29, "atoms_with_most_spin": [{"atom": "O70", "spin": 0.85, "bonds": "Ge at 1.86, Ge at 2.00 Å"}], "other_minima": [{"uncorrected_energy_over_this_in_hse06_ev": 0.15, "unpaired_electrons": 1}], "unpaired_electrons_tried_in_either_method": [1], "starts": {"HSE06": 6, "r²SCAN": 9}, "largest_force_ev_per_angstrom": 0.029, "relaxed_positions_of_atoms_that_moved_over_0.15_angstrom": {"Ge2": [0.11, 8.25, 9.29], "Ge7": [11.12, 4.02, 8.22], "O43": [11.61, 8.96, -0.14], "O46": [1.35, 5.24, 6.25], "O48": [8.3, 10.31, 4.03], "O51": [1.01, 10.64, 2.07], "O52": [10.17, 6.35, 0.34], "O60": [11.66, 7.97, 2.03], "O65": [4.93, 10.9, 4.3], "O70": [0.3, 6.95, 10.6], "O71": [10.35, 4.24, 6.67], "O72": [7.72, 3.09, 1.98], "O81": [1.15, 7.7, 7.99], "O87": [3.76, 11.22, 1.72], "O93": [9.86, 1.54, 6.76], "O96": [3.13, 8.9, 3.05], "O97": [2.47, 6.37, 3.92], "O100": [10.14, 10.42, 1.98], "O102": [9.92, 3.66, 9.44], "O103": [11.89, 5.54, 8.62], "O108": [6.52, 2.75, 11.54]}}, {"charge": "0", "unpaired_electrons": 0, "lowest_of_the_charges_tried_at_fermi_levels": "above 0.81 eV", "unpaired_electrons_tried_in_either_method": [0], "starts": {"HSE06": 2, "r²SCAN": 5}, "largest_force_ev_per_angstrom": 0.016}]}